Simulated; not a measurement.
{"formula": "Ta4ZnGe", "space_group": "P4/mcc", "property": "plasma frequency and Fermi velocity", "method": {"name": "r²SCAN", "program": "The DFT code and BoltzTraP2 26.3.1", "known_error": "In our tests on 28 metals, its plasma frequencies missed the measured ones by 13% in the median and were mostly too high, most of all in the magnets Fe and FeSn, at 1.7 and 2.6 times the measured."}, "notes": ["BoltzTraP2 interpolated the bands from 115 irreducible k-points. The sums over the Fermi surface are at 300 K, without spin–orbit coupling. The plasma frequency is Drude's, unscreened. All electrons are taken to have one mean free path λ, which isn't calculated. Correlations that make electrons heavier are left out."], "values": {"plasma_frequency_eV": 3.49, "rms_fermi_velocity_1e5_m_per_s": 3.83, "resistivity_times_mean_free_path_1e-16_ohm_m2": 16.2, "lowest_plasma_frequency_eV": 2.7, "highest_plasma_frequency_eV": 4.68, "resistivity_times_mean_free_path_along_best_axis_1e-16_ohm_m2": 9.48, "resistivity_times_mean_free_path_along_worst_axis_1e-16_ohm_m2": 24.9}, "structure": {"cell": {"a": 6.24, "c": 5.112}, "sites": [["Ta", "8m", 0.1554, 0.3408, 0], ["Zn", "2a", 0, 0, 0.25], ["Ge", "2c", 0.5, 0.5, 0.25]], "relaxed_in": "r²SCAN", "starting_structure": "a calculated one from the Alexandria database"}, "ground_state": {"method": "r²SCAN", "program": "dft", "energy_above_hull_meV_per_atom": 56, "magnetic_order": "none"}, "notes_on_the_results": {"notes": ["The plasma frequency is 2.70 eV in the ab plane and 4.68 along c, with a root mean square of 3.49. On their own k-mesh, these sums have 0.53 states per eV and atom at the Fermi level.", "The resistivity times λ is 24.9 × 10⁻¹⁶ Ω m² in the ab plane and 9.48 along c, with a harmonic mean of 16.2."]}, "run_times": {"this_property": ["r²SCAN single point with band energies (12 atoms, 250 k-points, bands at 48 k-points): 33 s on 4 vCPUs (Intel Xeon).", "r²SCAN single point with band energies, 2 runs (12 atoms, 250 k-points): 9 s (bands at 115 k-points) and 13 s (bands at 320 k-points) on 16 vCPUs (AMD EPYC).", "BoltzTraP2, band interpolation and Boltzmann transport, 2 runs (12 atoms): 3 s (7 bands, 48 irreducible k-points) and 3 s (8 bands, 115 irreducible k-points) on 4 vCPUs (Intel Xeon).", "Together these used 8.5 vCPU-minutes."]}}